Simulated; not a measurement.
{"formula": "Ti2Co3", "space_group": "I4/mmm", "property": "plasma frequency and Fermi velocity", "method": {"name": "r²SCAN", "program": "The DFT code and BoltzTraP2 26.3.1", "known_error": "In our tests on 28 metals, its plasma frequencies missed the measured ones by 13% in the median and were mostly too high, most of all in the magnets Fe and FeSn, at 1.7 and 2.6 times the measured."}, "notes": ["BoltzTraP2 interpolated the bands from 554 irreducible k-points. The sums over the Fermi surface are at 300 K, without spin–orbit coupling. The plasma frequency is Drude's, unscreened. All electrons are taken to have one mean free path λ, which isn't calculated. Correlations that make electrons heavier are left out.", "These are the figures of the magnetic order that is given, and can change much with that order.", "The remaining notes are on the crystal's structure and ground state.", "r²SCAN puts the magnetic metals Cr, Fe and Co too low in energy beside many of their compounds, so one that has been made can seem unstable, most of all where that element is among its competing phases.", "r²SCAN can give a metal moments that are too large, or that the real one lacks, and can choose the wrong order."], "values": {"plasma_frequency_eV": 4.01, "rms_fermi_velocity_1e5_m_per_s": 3.68, "resistivity_times_mean_free_path_1e-16_ohm_m2": 11.8, "lowest_plasma_frequency_eV": 3.47, "highest_plasma_frequency_eV": 4.26, "resistivity_times_mean_free_path_along_best_axis_1e-16_ohm_m2": 10.6, "resistivity_times_mean_free_path_along_worst_axis_1e-16_ohm_m2": 15.1, "spin_polarisation_of_current_percent": 28}, "structure": {"cell": {"a": 2.984, "c": 14.466}, "sites": [["Ti", "4e", 0, 0, 0.3963], ["Co", "2a", 0, 0, 0], ["Co", "4e", 0, 0, 0.2024]], "relaxed_in": "r²SCAN", "starting_structure": "a calculated one from the Open Quantum Materials Database"}, "ground_state": {"method": "r²SCAN", "program": "dft", "energy_above_hull_meV_per_atom": 14, "magnetic_order": "ferromagnetic"}, "notes_on_the_results": {"notes": ["The plasma frequency is 4.26 eV in the ab plane and 3.47 along c, with a root mean square of 4.01.", "The resistivity times λ is 10.6 × 10⁻¹⁶ Ω m² in the ab plane and 15.1 along c, with a harmonic mean of 11.8.", "The mean plasma frequency is 3.21 eV for the majority spin and 2.41 eV for the minority spin, which add in squares. In these sums the two spins have 0.32 and 0.27 states per eV and atom, with root-mean-square velocities of 3.99 and 3.27 × 10⁵ m/s. With one relaxation time, the current's spin polarisation is 28%, in favour of the majority spin.", "The remaining notes are on the crystal's structure and ground state.", "The crystal's relaxation began in space group Cmcm with 10 atoms in the primitive cell, and ended within 0.03 Å of the higher symmetry of space group I4/mmm."]}, "run_times": {"this_property": ["r²SCAN single point with band energies, 3 runs (5 atoms, 1,440 k-points, spin-polarised): from 10 s (bands at 320 k-points) to 12 s (bands at 554 k-points) on 16 vCPUs (AMD EPYC), summing to 33 s.", "BoltzTraP2, band interpolation and Boltzmann transport, 2 runs (5 atoms, 8 bands): 7 s (212 irreducible k-points) and 10 s (554 irreducible k-points) on 4 vCPUs (AMD EPYC).", "Together these used 9.9 vCPU-minutes."]}}